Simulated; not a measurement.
{"formula": "Sn3BrF5", "space_group": "P2_1/c", "property": "Bader charges", "method": {"name": "r²SCAN, with Bader's analysis of the density", "program": "our DFT code", "known_error": "In our tests on over 100 crystals, our DFT code's and VASP's mean charges of an element differed by 0.01 e in the median, and by about 0.3 e at most, in perchlorates, where our DFT code's match a calculation with all the electrons."}, "notes": ["Sites are numbered by element in the order of the structure's list, and are given only where an element's atoms differ by 0.05 e or more.", "A Bader charge is not an oxidation state: in a salt it's usually smaller, and in an alloy it also counts how the atoms share the space.", "Our own script averages the atoms' charges, and gives any maximum of the density on a bond between two like atoms of a non-metal or metalloid to those atoms.", "The values leave out spin–orbit coupling.", "The remaining notes are on the crystal's structure and ground state.", "The gap of a halide in r²SCAN is typically 25 to 35% too narrow, by our tests."], "structure": {"cell": {"a": 4.399, "b": 12.552, "c": 13.483, "beta": 109.01}, "sites": [["Sn", "4e", 0.0079, 0.1242, 0.1568], ["Sn", "4e", 0.4491, 0.1624, 0.8717], ["Sn", "4e", 0.5014, 0.6048, 0.8982], ["Br", "4e", 0.1424, 0.6167, 0.1238], ["F", "4e", 0.1021, 0.6219, 0.5123], ["F", "4e", 0.13, 0.163, 0.6551], ["F", "4e", 0.2838, 0.6082, 0.7273], ["F", "4e", 0.3671, 0.5053, 0.3783], ["F", "4e", 0.4181, 0.7211, 0.393]], "relaxed_in": "r²SCAN", "starting_structure": "a measured one from the Crystallography Open Database"}, "values": {"mean_charges_e": {"Sn": 1.56, "Br": -0.71, "F": -0.8}, "charges_of_unlike_sites_e": {"Sn1": 1.59, "Sn2": 1.58, "Sn3": 1.53}, "mean_basin_volumes_Å3": {"Sn": 22.1, "Br": 36.8, "F": 14.5}}, "ground_state": {"method": "r²SCAN", "program": "our DFT code", "energy_above_hull_meV_per_atom": 9, "magnetic_order": "none"}, "run_times": {"this_property": ["Our DFT code, r²SCAN single point with Bader charges (36 atoms, 56 k-points): 30 s on 16 vCPUs (AMD EPYC)."]}}